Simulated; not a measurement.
{"formula": "K2TiHF7", "space_group": "P2_1/m", "property": "orbital make-up of the electronic states", "method": {"name": "r²SCAN, with Löwdin's projections of the states", "program": "our DFT code", "known_error": "In our tests on 61 crystals, our DFT code and VASP agreed within 0.05 eV on a centre and 1 point on a share nine times in ten, but another choice of orbitals often changes a share by 10 to 60% of itself, and typically moves a centre by 0.1 eV, or by 0.3 for an early metal's d and 0.7 for a metal's p."}, "notes": ["Our DFT code projects the states on free atoms' orbitals, made orthogonal by Löwdin's method, and our own script averages over energy, so counts and shares are approximate.", "A shell's centre is the mean energy of the middle 80% of its filled states, over all its element's atoms, and its marks are the means around their 10% and 90% points. Its count includes its share of the bonds, so a formally empty shell has one too.", "What a shell has below the lowest energy that is counted, as in the 2s bands of N, O and F, is left out, so its count can be short.", "Energies are from the valence-band top, and states are counted down to −12 eV, or −17 for K 3p. A shell may have gaps between its marks, so its centre is a mean and needn't be a level. Weight in a distant band can pull a mark far out, and the centre too.", "The shares of the highest filled and the lowest empty state are means over any states that are degenerate with them. Those within 0.3 eV can differ, since a flatter band nearby can outweigh that state.", "The rest of the states lies in shells that aren't named, such as most elements' outer s, or in no orbital, as between the atoms. Most metals' empty p shells aren't projected on, so their neighbours' counts and shares take in part of that weight.", "The remaining notes are on the crystal's structure and ground state.", "The gap of a halide in r²SCAN is typically 25 to 35% too narrow, by our tests."], "values": {"filled_shells": {"K 3p": {"electrons_per_atom": 6.0, "centre_eV": -8.73, "lower_mark_eV": -8.9, "upper_mark_eV": -8.6}, "Ti 3d": {"electrons_per_atom": 1.7, "centre_eV": -2.32, "lower_mark_eV": -2.7, "upper_mark_eV": -2.0}, "H 1s": {"electrons_per_atom": 0.3, "centre_eV": -4.91, "lower_mark_eV": -4.9, "upper_mark_eV": -4.8}, "F 2p": {"electrons_per_atom": 5.6, "centre_eV": -1.19, "lower_mark_eV": -2.8, "upper_mark_eV": -0.2}}, "shares_within_0.3_eV_of_the_valence_band_top_percent": {"F 2p": 99, "the rest": 1}, "shares_within_0.3_eV_of_the_conduction_band_bottom_percent": {"Ti 3d": 82, "F 2p": 15, "the rest": 3}, "shares_of_the_highest_filled_state_percent": {"F 2p": 100}, "shares_of_the_lowest_empty_state_percent": {"Ti 3d": 81, "F 2p": 15, "the rest": 4}}, "structure": {"cell": {"a": 6.247, "b": 5.897, "c": 8.795, "beta": 99.77}, "sites": [["K", "2e", 0.1785, 0.25, 0.166], ["K", "2e", 0.7658, 0.25, 0.5098], ["Ti", "2e", 0.3046, 0.25, 0.7137], ["H", "2e", 0.656, 0.25, 0.957], ["F", "2e", 0.2138, 0.25, 0.4993], ["F", "2e", 0.4091, 0.25, 0.93], ["F", "2e", 0.8097, 0.25, 0.9565], ["F", "4f", 0.0989, 0.027, 0.727], ["F", "4f", 0.4908, 0.5267, 0.312]], "relaxed_in": "r²SCAN", "starting_structure": "a calculated one from the Materials Project"}, "ground_state": {"method": "r²SCAN", "program": "our DFT code", "energy_above_hull_meV_per_atom": 0, "magnetic_order": "none"}, "notes_on_the_results": {"notes": ["The highest energy at which K 3p holds most of the states is −8.55 eV, and the next band begins 3.60 eV above that."]}, "run_times": {"this_property": ["Our DFT code, r²SCAN single point with density of states (22 atoms, 60 k-points, 630-point k-mesh for the density of states): 36 s on 16 vCPUs (AMD EPYC)."]}}